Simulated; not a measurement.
{"formula": "Mo3Ge", "space_group": "Pm-3n", "property": "phonon spectrum", "method": {"name": "harmonic phonons by finite displacements in r²SCAN", "program": "The DFT code for the forces and phonopy 4.13 for the interpolation, with our own scripts for the force constants and sums", "known_error": "In our tests on crystals that r²SCAN makes metals without moments, the entropy at 298 K was typically 2% from the measured one and at worst 13% too low (13 crystals), the highest optical frequency at Γ, without any longitudinal shift, typically 4% and at worst 14% (14), and the zone's boundary wasn't tested."}, "notes": ["The force constants are from frozen waves at 5 distinct wavevectors, on a superlattice that is at least 13 Å across.", "The electrons are smeared by 0.15 eV, which weakens any anomaly that comes from the Fermi surface.", "The sums over the modes are given whether or not the crystal survives to each temperature, and leave out anharmonicity, thermal expansion and the electrons' part.", "The k-points can move a metal's low modes far: in our tests a denser mesh raised one by half in one metal, and made a large imaginary one real in another.", "An instability that the Fermi surface causes between the calculated wavevectors could be missed, as could a weak one to a uniform strain.", "The Debye temperature is that of a Debye spectrum with the same mean frequency, and can lie far from the usual one, which rests on the sound waves.", "The dispersion's lines are in the reciprocal axes of the conventional cell, and run from Γ up to the wave that doubles the primitive cell. A point with * is interpolated, which is least sure for the lowest branches, and can make a real mode imaginary."], "values": {"has_imaginary_modes": false, "highest_frequency_cm-1": 306, "optical_frequencies_at_gamma_cm-1": [140, 140, 140, 149, 149, 149, 195, 195, 195, 212, 212, 212, 224, 224, 224, 252, 252, 252, 254, 263, 263], "frequencies_at_zone_boundary_cm-1": {"X": [103, 103, 106, 106, 150, 150, 170, 170, 172, 172, 192, 192, 195, 195, 215, 215, 244, 244, 252, 252, 252, 252, 270, 270], "M": [132, 134, 134, 145, 153, 155, 155, 155, 178, 182, 189, 189, 192, 199, 199, 214, 227, 250, 250, 251, 251, 272, 273, 291], "R": [154, 154, 154, 154, 154, 154, 159, 159, 159, 159, 200, 200, 200, 200, 200, 200, 204, 204, 274, 274, 274, 274, 274, 274]}, "dispersion_cm-1": {"(ζ, 0, 0)": {"ζ = 0": [0, 0, 0, 140, 140, 140, 149, 149, 149, 195, 195, 195, 212, 212, 212, 224, 224, 224, 252, 252, 252, 254, 263, 263], "ζ = 1/8*": [34, 34, 54, 140, 140, 147, 148, 148, 150, 194, 194, 198, 203, 203, 213, 220, 230, 230, 246, 253, 253, 260, 267, 271], "ζ = 1/4*": [63, 63, 106, 134, 134, 149, 149, 155, 170, 188, 188, 194, 194, 205, 211, 214, 234, 238, 238, 253, 253, 265, 272, 285], "ζ = 3/8*": [86, 86, 121, 121, 148, 150, 150, 163, 177, 177, 192, 192, 198, 209, 212, 216, 216, 242, 242, 253, 253, 267, 273, 281], "ζ = 1/2": [103, 103, 106, 106, 150, 150, 170, 170, 172, 172, 192, 192, 195, 195, 215, 215, 244, 244, 252, 252, 252, 252, 270, 270]}, "(ζ, ζ, 0)": {"ζ = 0": [0, 0, 0, 140, 140, 140, 149, 149, 149, 195, 195, 195, 212, 212, 212, 224, 224, 224, 252, 252, 252, 254, 263, 263], "ζ = 1/8*": [46, 48, 77, 142, 144, 146, 147, 149, 154, 193, 195, 196, 198, 199, 210, 220, 231, 234, 246, 249, 253, 265, 273, 275], "ζ = 1/4*": [86, 88, 140, 140, 144, 146, 148, 169, 174, 178, 180, 190, 195, 198, 211, 213, 229, 235, 242, 245, 253, 278, 291, 292], "ζ = 3/8*": [114, 126, 135, 139, 151, 156, 158, 160, 174, 180, 191, 192, 194, 194, 213, 214, 227, 229, 233, 250, 252, 286, 290, 291], "ζ = 1/2": [132, 134, 134, 145, 153, 155, 155, 155, 178, 182, 189, 189, 192, 199, 199, 214, 227, 250, 250, 251, 251, 272, 273, 291]}, "(ζ, ζ, ζ)": {"ζ = 0": [0, 0, 0, 140, 140, 140, 149, 149, 149, 195, 195, 195, 212, 212, 212, 224, 224, 224, 252, 252, 252, 254, 263, 263], "ζ = 1/8*": [56, 56, 94, 143, 143, 148, 149, 154, 154, 190, 194, 194, 198, 202, 202, 226, 226, 237, 247, 249, 249, 271, 278, 278], "ζ = 1/4": [102, 102, 140, 140, 154, 155, 162, 172, 172, 177, 189, 189, 192, 192, 198, 221, 221, 240, 241, 241, 243, 294, 301, 301], "ζ = 3/8*": [136, 136, 143, 143, 147, 159, 166, 166, 176, 176, 179, 196, 200, 200, 208, 208, 209, 224, 245, 245, 247, 296, 300, 300], "ζ = 1/2": [154, 154, 154, 154, 154, 154, 159, 159, 159, 159, 200, 200, 200, 200, 200, 200, 204, 204, 274, 274, 274, 274, 274, 274]}}, "density_of_states": {"bin_width_cm-1": 20, "percent_of_modes": [0, 0, 0, 1, 2, 3, 7, 14, 12, 16, 12, 9, 11, 4, 8, 1]}, "mean_frequency_cm-1": 196, "mean_frequency_by_element_cm-1": {"Mo": 197, "Ge": 195}, "debye_temperature_of_the_mean_frequency_K": 376, "widest_gap_cm-1": 0, "zero_point_energy_meV_per_atom": 36.5, "vibrational_free_energy_meV_per_atom": {"50 K": 36, "100 K": 34, "200 K": 20, "298 K": -4, "600 K": -122, "1000 K": -337}, "vibrational_entropy_J_per_K_mol_atoms": {"50 K": 1.3, "100 K": 7.2, "200 K": 19.5, "298 K": 28.3, "600 K": 45.1, "1000 K": 57.6}, "isochoric_heat_capacity_J_per_K_mol_atoms": {"50 K": 4.0, "100 K": 13.5, "200 K": 21.0, "298 K": 23.1, "600 K": 24.5, "1000 K": 24.8}, "isochoric_specific_heat_at_298_K_J_per_g_K": 0.256, "mean_on_site_force_constant_N_per_m": {"Mo": 236, "Ge": 173}, "rms_displacement_along_one_axis_at_298_K_Å": {"Mo": 0.053, "Ge": 0.061}, "rms_displacement_along_one_axis_at_0_K_Å": {"Mo": 0.031, "Ge": 0.036}}, "measured": ["Measured: Debye temperature 510 K (polycrystal, calorimetric, low-temperature specific heat)."], "structure": {"cell": {"a": 4.934}, "sites": [["Mo", "6c", 0.25, 0, 0.5], ["Ge", "2a", 0, 0, 0]], "relaxed_in": "r²SCAN", "starting_structure": "a calculated one from the Materials Project"}, "ground_state": {"method": "r²SCAN", "program": "dft", "energy_above_hull_meV_per_atom": 0, "magnetic_order": "none"}, "notes_on_the_results": {"notes": ["The zone's boundary is listed only where a wave doubles the cell. The softest mode there has 80% of its kinetic energy on Mo and 20% on Ge, and moves the atoms mostly across the wavevector.", "The spectrum has no gap wider than 6 cm⁻¹."]}, "run_times": {"this_property": ["r²SCAN single point (8 atoms, 1,024 k-points): 4 s on 4 vCPUs (AMD EPYC).", "r²SCAN single point, 10 runs: from 21 s (8 atoms, 1,024 k-points) to 2.0 min (32 atoms, 256 k-points) on 16 vCPUs, summing to 11 min.", "phonopy, phonon spectrum and thermal properties from given force constants (8 atoms): 2 s on 4 vCPUs (Intel Xeon).", "phonopy, phonon density of states from given force constants (8 atoms): 1 s on 4 vCPUs (Intel Xeon).", "phonopy, phonon dispersion from given force constants (8 atoms): 2 s on 4 vCPUs (Intel Xeon).", "Together these used 3.0 vCPU-hours."]}}